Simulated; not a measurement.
{"formula": "LiMnNpO6", "space_group": "P4_2nm", "property": "magnetic ground state among collinear orders", "method": {"name": "r²SCAN", "program": "dft", "known_error": "On insulators without a U in our tests, it told rightly whether a magnet has a net moment or is an antiferromagnet in 124 of 135, missed measured ordered moments by 0.4 μB on average, and gave an order to 9 of 22 that really have none."}, "notes": ["The moments are spins alone, and a site's is that within a sphere whose radius is about 0.4 of its atom's shortest bond.", "The values with spin–orbit coupling rest on a further run, with no atom moved and the spins started along c. All the others leave it out.", "With spin–orbit coupling a gap in r²SCAN is usually too narrow, so it needn't be nearer the real one than the gap without."], "caution": "Some of these results are doubtful; see the notes after them.", "values": {"magnetic_order": "antiferromagnetic", "kind_of_order_is_decided_in_this_method": true, "net_moment_μB_per_formula_unit": 0.0, "site_moments_μB": {"Mn": [2.43, -2.43], "Np": [0.05, -0.05]}, "with_spin_orbit": {"sizes_of_spin_moments_μB": {"Mn": 2.43}}, "without_it_on_the_same_k_points": {"sizes_of_spin_moments_μB": {"Mn": 2.43}}, "list_of_orders": [{"order": "the ground state's order (spins opposed in none of the Mn–Mn pairs at 4.66 Å and all at 5.60 Å)", "energy_meV_per_magnetic_atom": -3.8}, {"order": "spins opposed in none of the Mn–Mn pairs at 4.66 Å and half at 5.60 Å", "energy_meV_per_magnetic_atom": -1.8}, {"order": "parallel spins", "energy_meV_per_magnetic_atom": 0}, {"order": "spins opposed in half of the Mn–Mn pairs at 4.66 Å and half at 5.60 Å", "energy_meV_per_magnetic_atom": 1.3}, {"order": "spins opposed in all of the Mn–Mn pairs at 4.66 Å and half at 5.60 Å", "energy_meV_per_magnetic_atom": 4.4}]}, "structure": {"cell": {"a": 4.659, "c": 9.045}, "sites": [["Li", "2a", 0, 0, 0], ["Mn", "2a", 0, 0, 0.3266], ["Np", "2a", 0, 0, 0.6645], ["O", "4c", 0.1839, 0.1839, 0.4882], ["O", "4c", 0.1927, 0.1927, 0.1757], ["O", "4c", 0.2092, 0.2092, 0.8247]], "relaxed_in": "r²SCAN", "starting_structure": "a calculated one from the Alexandria database"}, "ground_state": {"method": "r²SCAN", "program": "dft", "energy_above_hull_meV_per_atom": 99}, "notes_on_the_results": {"notes": ["By their coarse meshes of k-points, the list's energies can be several meV off.", "Spins are parallel out to 4.66 Å, and opposed in all of the Mn–Mn pairs at 5.60 Å and in none at 6.59 Å. The spins form alternating (001) layers, 4.5 Å apart.", "This is the lowest state found from eight collinear starts. The list's distances and energies, per Mn, are from rougher runs with fewer k-points, on the structure relaxed from parallel spins. With the full k-points, and relaxed only where that promised a gain, this state lies 3.7 meV per Mn below parallel spins. Relaxing this order promised next to no gain, so its structure is the one to which the parallel start relaxed. The list leaves out the state without moments, which lies at +2201.", "Without a U, the gap in r²SCAN of a compound with moments on an open d shell can be several times too narrow."]}}